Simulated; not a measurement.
{"formula": "ScHfAu2Ga2", "space_group": "P-6m2", "property": "surface energy and work function", "of": {"face": "(1 0 -1 0)", "terminations": ["half a plane of Au, with 2 Ga at 1.26 Å beneath it as cut", "half a plane of Au, with ScHf at 1.26 Å beneath it as cut"]}, "method": {"name": "r²SCAN on a slab", "program": "dft", "known_error": "In our r²SCAN tests, work functions were 0.2 eV too low on average and up to 0.7 (37 faces of 16 crystals), and five elements' mean surface energies within 21% of measurement; compounds' are untested."}, "notes": ["The surface stress is rough: in our test on one face of a metal, it went from 0.8 to 1.9 N/m with the mesh and the thickness.", "The cut leaves half of one plane on each side, and a face that ends in a whole plane can have very different values.", "The slab's two sides differ, so its energy and stress are their means, and any pair of numbers is in the order of the terminations.", "The slab is bare and stoichiometric. A learned potential (PET-OMat) chose its cut and starting positions, from which r²SCAN relaxed it, with its middle held. A reconstruction may have been missed, and no other thickness was tried.", "The values leave out spin–orbit coupling."], "structure": {"cell": {"a": 4.371, "c": 6.578}, "sites": [["Sc", "1a", 0, 0, 0], ["Hf", "1b", 0, 0, 0.5], ["Au", "2h", "1/3", "2/3", 0.2296], ["Ga", "2i", "2/3", "1/3", 0.2891]], "relaxed_in": "r²SCAN", "starting_structure": "a calculated one from the Open Quantum Materials Database", "slab": {"atoms": 48, "thickness_A": 15.1, "surface_cell": {"a": 6.58, "b": 8.74, "gamma": 90.0}}}, "values": {"mean_surface_energy_J_per_m2": 1.75, "work_function_eV": [4.38, 4.62], "mean_tensile_surface_stress_averaged_over_directions_N_per_m": 2.1, "outer_atoms_move_out_from_slab_middle_A": [{"Au": -0.37}, {"Au": 0.02}]}, "ground_state": {"method": "r²SCAN", "program": "dft", "energy_above_hull_meV_per_atom": 20, "magnetic_order": "none"}, "notes_on_the_results": {"notes": ["The cut breaks 10.4 Au–Ga (2.55 Å), 10.4 Hf–Au (3.09 Å), 10.4 Sc–Au (2.94 Å), 7.0 Hf–Ga (2.88 Å) and 7.0 Sc–Ga (3.16 Å) bonds per nm², for the two new faces together.", "Another cut of this face gives 1.89 J/m², as the mean of its two sides."]}, "run_times": {"this_property": ["The learned potential PET-OMat, first guess at the structure, which DFT may not use (6 atoms): 8 s on 4 vCPUs (AMD EPYC).", "The learned potential PET-OMat, screening and relaxations of candidate slabs, 3 runs (at most 112 atoms): from 53 s (1 face) to 4.2 min (12 faces) on 16 vCPUs (AMD EPYC), summing to 5.9 min.", "r²SCAN relaxation in a fixed cell, 5 runs (cell with vacuum): from 15 s (12 atoms, 81 k-points, 4 steps) to 87 s (48 atoms, 30 k-points, 8 steps) on 16 vCPUs, summing to 4.5 min.", "r²SCAN single point, 4 runs: from 66 s (12 atoms, 169 k-points, cell with vacuum) to 4.8 min (6 atoms, 2,106 k-points) on 4 vCPUs (Intel Xeon), summing to 9.9 min.", "r²SCAN single point, 6 runs: from 41 s (12 atoms, 1,040 k-points) to 3.6 min (30 atoms, 78 k-points, cell with vacuum) on 16 vCPUs, summing to 9.0 min.", "Together these used 5.8 vCPU-hours.", "These runs were for 5 cuts of its faces together."]}}